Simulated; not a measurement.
{"formula": "Ba2AgZn", "space_group": "Amm2", "property": "orbital make-up of the electronic states", "method": {"name": "r²SCAN, with Löwdin's projections of the states", "program": "our DFT code", "known_error": "In our tests on 61 crystals, our DFT code and VASP agreed within 0.05 eV on a centre and 1 point on a share nine times in ten, but another choice of orbitals often changes a share by 10 to 60% of itself, and typically moves a centre by 0.1 eV, or by 0.3 for an early metal's d and 0.7 for a metal's p."}, "notes": ["Our DFT code projects the states on free atoms' orbitals, made orthogonal by Löwdin's method, and our own script averages over energy, so counts and shares are approximate.", "A shell's centre is the mean energy of the middle 80% of its filled states, over all its element's atoms, and its marks are the means around their 10% and 90% points. Its count includes its share of the bonds, so a formally empty shell has one too.", "In our tests against measurement (in arXiv:1505.05245 and arXiv:2007.11150), r²SCAN put the d states of Zn and Cd 1.6 to 3.2 eV too high.", "Energies are from the Fermi level, and states are counted down to −12 eV, or −17 for Ba 5p and Zn 3d. A shell may have gaps between its marks, so its centre is a mean and needn't be a level. Weight in a distant band can pull a mark far out, and the centre too.", "Densities of states are of both spins, and are converged to about 5%, except beside narrow peaks and in dips. Those at the Fermi level are averaged over about 0.1 eV, so beside a steep edge they take in its tail.", "The rest of the states lies in shells that aren't named, such as most elements' outer s, or in no orbital, as between the atoms. Most metals' empty p shells aren't projected on, so their neighbours' counts and shares take in part of that weight.", "The empty d shell of Ba is projected on for the shares, and not for the counts.", "The d shell of Ba is wide enough to take in part of the neighbours' states, so its weight at the Fermi level can be too high.", "These states are calculated without spin–orbit coupling, which would split Ba 5p."], "structure": {"cell": {"a": 4.938, "b": 4.764, "c": 12.247}, "sites": [["Ba", "2a", 0, 0, 0], ["Ba", "2b", 0.5, 0, 0.2812], ["Ag", "2a", 0, 0, 0.6954], ["Zn", "2b", 0.5, 0, 0.5828]], "relaxed_in": "r²SCAN", "starting_structure": "a calculated one from the Open Quantum Materials Database"}, "values": {"filled_shells": {"Ba 5p": {"electrons_per_atom": 6.0, "centre_eV": -14.43, "lower_mark_eV": -14.6, "upper_mark_eV": -14.3}, "Ag 4d": {"electrons_per_atom": 9.9, "centre_eV": -5.0, "lower_mark_eV": -5.3, "upper_mark_eV": -4.7}, "Zn 3d": {"electrons_per_atom": 10.0, "centre_eV": -7.38, "lower_mark_eV": -7.4, "upper_mark_eV": -7.3}}, "states_at_the_fermi_level_per_eV_per_atom": 0.82, "mean_states_per_eV_per_atom_in_ranges_from_the_fermi_level": {"−1.5 to 0 eV": 0.5, "−0.3 to 0 eV": 0.8, "0 to 0.3 eV": 0.84, "0 to 1.5 eV": 1.19}, "shares_at_the_fermi_level_percent": {"Ba 5d": 67, "Ag 4d": 1, "the rest": 32}, "states_at_the_fermi_level_per_eV_per_atom_of_its_element": {"Ba 5d": 1.11, "Ag 4d": 0.026, "Zn 3d": 0.005}}, "ground_state": {"method": "r²SCAN", "program": "our DFT code", "energy_above_hull_meV_per_atom": 20, "magnetic_order": "none"}, "notes_on_the_results": {"notes": ["Within 1.5 eV of the Fermi level the density of states, per eV and atom and averaged over about 0.1 eV, is highest (1.80) at +0.95 eV. It stays above half of that from +0.23 to +1.38 eV. Within 1.5 eV of the Fermi level it is lowest (0.059) at the lower end of that range."]}, "run_times": {"this_property": ["Our DFT code, r²SCAN single point with density of states, 2 runs (4 atoms, 448 k-points, 2,925-point k-mesh for the density of states): 27 to 29 s each on 16 vCPUs (AMD EPYC).", "Of these, the runs added for the analysis of the shells (methods run: r²SCAN) used 7.2 vCPU-minutes.", "Of these, the runs added for the analysis of the Fermi level (methods run: r²SCAN) used 7.7 vCPU-minutes.", "A calculation may also rest on runs that weren't added for it."]}}